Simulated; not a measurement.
{"formula": "Zr3Co2", "space_group": "C2/m", "property": "Bader charges", "method": {"name": "r²SCAN, with Bader's analysis of the density", "program": "our DFT code", "known_error": "In our tests on over 100 crystals, our DFT code's and VASP's mean charges of an element differed by 0.01 e in the median, and by about 0.3 e at most, in perchlorates, where our DFT code's match a calculation with all the electrons."}, "notes": ["Sites are numbered by element in the order of the structure's list, and are given only where an element's atoms differ by 0.05 e or more.", "A Bader charge is not an oxidation state: in a salt it's usually smaller, and in an alloy it also counts how the atoms share the space.", "Our own script averages the atoms' charges, and gives any maximum of the density on a bond between two like atoms of a non-metal or metalloid to those atoms.", "Electrons between the atoms, as in an electride, count as an atom's unless the density has a maximum there.", "The remaining notes are on the crystal's structure and ground state.", "r²SCAN puts the magnetic metals Cr, Fe and Co too low in energy beside many of their compounds, so one that has been made can seem unstable, most of all where that element is among its competing phases.", "r²SCAN can give a metal moments that are too large, or that the real one lacks, and can choose the wrong order."], "caution": "The crystal's structure or ground state is in some doubt; see the notes after the results.", "values": {"mean_charges_e": {"Zr": 1.07, "Co": -1.61}, "charges_of_unlike_sites_e": {"Zr1": 0.82, "Zr2": 1.02, "Zr3": 1.38, "Co1": -1.44, "Co2": -1.78}, "mean_basin_volumes_Å3": {"Zr": 17.0, "Co": 19.3}}, "structure": {"cell": {"a": 12.945, "b": 3.217, "c": 9.011, "beta": 106.92}, "sites": [["Zr", "4i", 0.0953, 0, 0.1689], ["Zr", "4i", 0.3526, 0, 0.1209], ["Zr", "4i", 0.3662, 0, 0.4973], ["Co", "4i", 0.029, 0, 0.6573], ["Co", "4i", 0.247, 0, 0.7329]], "relaxed_in": "r²SCAN", "starting_structure": "a calculated one, made by putting other elements into a structure from the Materials Project or the Crystallography Open Database and relaxing it with the learned potential PET-OMat"}, "ground_state": {"method": "r²SCAN", "program": "our DFT code", "energy_above_hull_meV_per_atom": 63, "magnetic_order": "ferrimagnetic", "kind_of_order_is_decided_in_this_method": false}, "notes_on_the_results": {"notes": ["The remaining notes are on the crystal's structure and ground state.", "The magnetic order is undecided, since the lowest states are too close to rank with confidence."]}, "run_times": {"this_property": ["Our DFT code, r²SCAN single point with Bader charges (10 atoms, 640 k-points, spin-polarised): 94 s on 16 vCPUs (AMD EPYC)."]}}